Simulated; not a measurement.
{"material": "amorphous SiO₂/largely crystalline HfO₂ with an oxide layer of 75% Sr and 25% Sc", "family": "dipole layers between amorphous silica and largely crystalline hafnia", "design": {"dopant": "Sc", "codopant": "Sr", "share": 75}, "added_cations_1e14_per_cm2": {"Sc": 1.81, "Sr": 5.44}, "method": "Learned potentials made this structure. NEP89 quenched the two films, and PET-MAD relaxed them, and then, with every mass set to 25 u, melted the middle of the stack at 5000 K, held it at 3200 K for 4.5 ps, cooled it to 1400 K in 9 ps and then to 100 K, and relaxed it. r²SCAN at 500 eV (PAW, Γ point, dipole correction) then relaxed it for up to 12 steps, towards 0.12 eV/Å. Atoms tagged 0 stayed where the potentials put them, and those tagged 2 moved as one body. The undoped stacks' and crystalline oxides' values were calculated beforehand in the DFT code, with the same PAW files. A threshold shift is the vacuum step of a blank, which is the same stack with a layer of HfO₂, less this stack's.", "check_against_measurements": "This method missed its check: for six elements, differences between mean shifts were 0.32 V off, where 0.25 was allowed and predicting no change gives 0.44. That supports a large change's direction, and not its size. The other quantities are unchecked. Measured with Sc alone, in other stacks: −0.05 V for a whole film of its oxide, with fixed charge taken out (Adachi et al., ECS Transactions 11(4), 157, 2007). Measured with Sr alone, in other stacks: the most negative of five caps of unknown dose (Kirsch et al., Applied Physics Letters, 2008), whose shifts were 0.25 to 0.6 V in size (Sivasubramani et al., VLSI Symposium 2007).", "limits": "There is no silicon channel, gate metal or fixed charge, and the layer was put at the interface by hand. The potentials have no explicit long-range electrostatics. PET-MAD's energies favour large dipoles more than r²SCAN's do, so it probably exaggerates differences between layers. The slab's free faces can set its gap. The melt's height is fixed by an assumed volume for each oxide, which the added thickness mostly repeats.", "note": "This is one small glass. Its step scatters from glass to glass by 0.6 to 1.2 V, depending on the layer, so only the mean of many is a prediction. A state's shares are as the DFT code divides it among the atoms, and another division would give other shares.", "zero_of_the_shifts": "The blank only adds HfO₂ to HfO₂, which should shift nothing, yet its vacuum step lies 0.26 ± 0.05 V from that of the stack with no layer, for an unknown cause. So the zero of these shifts is unsure by about that much, and those from the blank were mostly more negative than the measured ones.", "threshold_shift_of_all_cells_V": {"mean": -0.955, "standard_error": 0.077, "cells": 127, "mean_from_the_stack_with_no_layer": -0.691}, "r2SCAN": {"vacuum_step_hafnia_less_silica_eV": -0.233, "slab_gap_eV": 4.182, "highest_filled_state_shares": {"O": 0.95, "Si": 0.0, "Hf": 0.05, "Sr": 0.0, "Sc": 0.0}, "lowest_empty_state_shares": {"O": 0.68, "Si": 0.16, "Hf": 0.06, "Sr": 0.07, "Sc": 0.04}, "threshold_shift_V": -1.132, "largest_force_left_eV_per_angstrom": 0.106, "dopants": {"Sc": {"effective_coordination_number": 4.71, "oxygen_bond_angstrom": 2.047, "share_of_its_oxygens_on_Si": 0.4, "share_of_its_oxygens_on_Hf": 0.7}, "Sr": {"effective_coordination_number": 5.22, "oxygen_bond_angstrom": 2.548, "share_of_its_oxygens_on_Si": 0.62, "share_of_its_oxygens_on_Hf": 0.5}}, "Si_O_Si_bridges": 41, "oxygens_on_one_Si": 14, "O_O_bonds": 0}, "structure_from_the_learned_potentials": {"cell_angstrom": [10.5, 10.5, 29.0], "elements": "O O O O O Si Si O Si Si Si Si O O O O O O Si O O O Si O Si Si O Si Si O O O O O O Si O O O O Si O O O O Si Si Si O O O Si Si Si O O O O O O O Si O O O Si O O Si Si O O Hf O O O Hf Hf O O O O Hf O O Hf O O Hf O Hf O O O Hf O O O O O Hf Hf O O O O O O O Hf O O O O O O O Hf Hf Hf Hf O O O O O Hf O O Hf Hf O O Hf Hf O O Hf Hf O Hf Hf O O Sr O Sc O Sr O O Sc O Sr Sr O O Sr O Sr O", "tags": "00011101110100101100001110110011101000110001010010101100001001111000111112211211212111211122221112222112222221121112112221112222221211211211122111111111111111111", "positions_angstrom": [[0.65, 7.372, 8.626], [7.923, 1.244, 8.855], [8.606, 9.774, 5.842], [2.543, 2.75, 13.109], [1.212, 1.38, 11.325], [7.973, 6.692, 10.011], [7.054, 9.508, 6.285], [6.913, 6.951, 11.149], [8.018, 2.827, 9.199], [6.792, 8.657, 14.844], [3.577, 5.791, 7.217], [4.198, 9.385, 13.469], [9.646, 9.429, 8.15], [1.666, 3.479, 5.29], [8.961, 8.03, 10.132], [0.365, 2.667, 7.388], [1.591, 6.358, 13.869], [3.132, 8.328, 12.901], [6.63, 6.561, 7.02], [2.725, 1.775, 6.912], [2.504, 6.864, 6.618], [7.392, 6.573, 8.465], [1.691, 2.895, 11.769], [0.334, 1.49, 14.632], [5.411, 3.369, 11.058], [6.426, 0.661, 8.592], [5.759, 0.159, 9.974], [9.369, 4.188, 11.281], [10.016, 9.482, 6.582], [9.395, 3.806, 5.517], [9.277, 2.992, 10.184], [9.086, 5.518, 10.404], [5.792, 3.443, 12.582], [0.58, 0.2, 6.399], [8.029, 8.133, 13.974], [1.262, 1.297, 7.401], [8.175, 3.65, 7.83], [7.003, 2.709, 5.591], [6.667, 3.187, 10.012], [2.763, 6.225, 11.371], [0.353, 3.848, 6.242], [1.536, 0.612, 8.83], [5.041, 6.431, 7.309], [4.37, 2.096, 10.842], [3.737, 4.37, 6.471], [2.914, 6.652, 12.997], [5.783, 1.675, 5.9], [3.136, 2.977, 5.906], [8.468, 4.12, 12.596], [4.432, 2.27, 5.173], [3.256, 2.655, 16.102], [7.929, 3.869, 6.244], [3.122, 5.108, 10.246], [1.598, 0.162, 10.346], [6.676, 9.743, 7.858], [6.801, 7.912, 6.115], [5.627, 1.62, 7.535], [6.175, 0.134, 5.458], [3.655, 10.48, 14.516], [0.434, 5.36, 6.858], [0.163, 8.031, 6.165], [10.275, 8.538, 9.337], [0.596, 9.39, 10.46], [4.67, 4.683, 10.46], [3.14, 10.238, 10.595], [0.928, 6.899, 7.071], [2.892, 5.455, 8.648], [7.207, 5.324, 6.133], [4.5, 0.509, 10.936], [8.601, 4.209, 16.014], [2.212, 3.779, 10.526], [1.817, 3.989, 17.917], [0.011, 3.044, 17.93], [1.518, 0.185, 21.814], [10.263, 8.29, 23.824], [3.251, 3.959, 19.836], [6.636, 7.392, 18.198], [3.266, 1.601, 22.297], [8.02, 5.475, 15.28], [8.952, 1.599, 18.134], [6.767, 0.232, 23.769], [3.336, 6.451, 20.198], [10.264, 6.85, 22.3], [8.599, 6.67, 18.153], [6.51, 1.598, 16.84], [8.565, 5.33, 19.729], [5.014, 7.964, 22.01], [10.331, 9.443, 19.338], [1.389, 0.23, 19.708], [2.724, 9.26, 19.648], [5.015, 9.438, 23.399], [8.526, 5.436, 21.815], [3.265, 0.232, 23.77], [8.512, 7.962, 22.013], [3.3, 2.502, 18.218], [6.844, 6.676, 20.153], [0.242, 3.642, 12.124], [6.761, 8.29, 23.827], [5.014, 2.716, 22.007], [6.766, 5.481, 23.769], [5.015, 4.187, 23.398], [1.708, 5.369, 19.626], [7.871, 9.596, 18.108], [10.268, 5.481, 23.774], [3.265, 5.482, 23.772], [3.266, 8.292, 23.825], [8.526, 0.184, 21.815], [1.517, 5.434, 21.815], [10.267, 0.23, 23.772], [10.348, 7.737, 18.239], [6.931, 4.117, 19.929], [8.515, 2.713, 22.012], [3.159, 1.357, 20.149], [5.233, 6.057, 18.018], [8.219, 4.033, 17.623], [1.514, 7.963, 22.014], [10.272, 8.474, 16.446], [9.384, 2.395, 13.557], [3.263, 6.852, 22.299], [6.762, 6.852, 22.3], [1.515, 9.437, 23.4], [4.12, 5.938, 13.779], [5.1, 3.416, 18.287], [4.392, 0.631, 18.056], [5.02, 0.189, 21.814], [10.267, 3.04, 23.821], [8.515, 9.436, 23.399], [6.763, 3.042, 23.823], [1.518, 2.713, 22.01], [1.517, 4.186, 23.399], [8.655, 0.214, 19.609], [3.267, 3.041, 23.824], [5.545, 8.911, 18.815], [4.963, 5.046, 19.718], [6.764, 1.603, 22.299], [10.29, 6.616, 20.182], [10.265, 1.376, 20.267], [8.518, 4.186, 23.399], [4.411, 10.15, 19.802], [6.859, 1.216, 19.987], [6.929, 2.62, 18.454], [10.266, 1.6, 22.298], [5.016, 5.437, 21.813], [10.249, 4.146, 19.53], [5.989, 1.858, 14.416], [5.503, 8.474, 13.85], [2.359, 1.594, 14.728], [8.305, 0.993, 12.94], [9.963, 6.856, 14.743], [1.411, 6.569, 18.003], [6.38, 8.052, 16.28], [6.071, 10.224, 17.169], [1.356, 1.422, 18.035], [9.248, 0.091, 16.084], [7.516, 9.386, 11.845], [10.244, 4.136, 16.171], [8.237, 2.847, 15.139], [2.8, 5.241, 15.879], [6.91, 10.225, 15.203], [6.482, 5.731, 13.254], [4.996, 10.385, 12.351]]}, "structure_after_r2SCAN": {"cell_angstrom": [10.5, 10.5, 29.0], "elements": "O O O O O Si Si O Si Si Si Si O O O O O O Si O O O Si O Si Si O Si Si O O O O O O Si O O O O Si O O O O Si Si Si O O O Si Si Si O O O O O O O Si O O O Si O O Si Si O O Hf O O O Hf Hf O O O O Hf O O Hf O O Hf O Hf O O O Hf O O O O O Hf Hf O O O O O O O Hf O O O O O O O Hf Hf Hf Hf O O O O O Hf O O Hf Hf O O Hf Hf O O Hf Hf O Hf Hf O O Sr O Sc O Sr O O Sc O Sr Sr O O Sr O Sr O", "tags": "00011101110100101100001110110011101000110001010010101100001001111000111112211211212111211122221112222112222221121112112221112222221211211211122111111111111111111", "positions_angstrom": [[0.65, 7.372, 8.626], [7.923, 1.244, 8.855], [8.606, 9.774, 5.842], [2.411, 2.744, 13.116], [1.161, 1.358, 11.316], [7.943, 6.738, 10.009], [7.054, 9.508, 6.285], [6.861, 7.022, 11.114], [7.954, 2.839, 9.2], [6.464, 8.769, 14.7], [3.577, 5.791, 7.217], [3.942, 9.388, 13.37], [9.646, 9.429, 8.15], [1.666, 3.479, 5.29], [8.94, 8.063, 10.126], [0.365, 2.667, 7.388], [1.254, 6.471, 13.667], [2.88, 8.376, 12.706], [6.63, 6.561, 7.02], [2.725, 1.775, 6.912], [2.504, 6.864, 6.618], [7.392, 6.573, 8.465], [1.59, 2.884, 11.76], [0.112, 1.723, 14.831], [5.337, 3.366, 11.034], [6.426, 0.661, 8.592], [5.746, 0.184, 9.976], [9.309, 4.27, 11.286], [10.016, 9.482, 6.582], [9.395, 3.806, 5.517], [9.158, 3.042, 10.231], [9.067, 5.57, 10.354], [5.771, 3.438, 12.541], [0.58, 0.2, 6.399], [7.742, 8.309, 13.854], [1.262, 1.297, 7.401], [8.175, 3.65, 7.83], [7.003, 2.709, 5.591], [6.548, 3.187, 9.929], [2.521, 6.256, 11.234], [0.353, 3.848, 6.242], [1.536, 0.612, 8.83], [5.041, 6.431, 7.309], [4.302, 2.091, 10.828], [3.737, 4.37, 6.471], [2.613, 6.716, 12.842], [5.783, 1.675, 5.9], [3.136, 2.977, 5.906], [8.414, 4.322, 12.6], [4.432, 2.27, 5.173], [3.197, 2.701, 15.928], [7.929, 3.869, 6.244], [3.018, 5.092, 10.237], [1.574, 0.151, 10.342], [6.676, 9.743, 7.858], [6.801, 7.912, 6.115], [5.627, 1.62, 7.535], [6.175, 0.134, 5.458], [3.318, 10.479, 14.371], [0.434, 5.36, 6.858], [0.163, 8.031, 6.165], [10.266, 8.532, 9.339], [0.584, 9.378, 10.46], [4.566, 4.707, 10.538], [3.118, 10.225, 10.53], [0.928, 6.899, 7.071], [2.892, 5.455, 8.648], [7.207, 5.324, 6.133], [4.456, 0.505, 10.917], [8.264, 4.355, 15.874], [2.132, 3.742, 10.501], [1.602, 4.052, 17.649], [-0.2, 3.128, 17.64], [1.324, 0.253, 21.631], [10.068, 8.359, 23.641], [3.013, 4.038, 19.62], [6.449, 7.477, 18.06], [3.071, 1.67, 22.115], [7.595, 5.612, 15.197], [8.771, 1.678, 17.965], [6.572, 0.3, 23.586], [3.125, 6.512, 20.003], [10.069, 6.918, 22.118], [8.405, 6.742, 17.966], [6.345, 1.626, 16.76], [8.379, 5.4, 19.547], [4.819, 8.033, 21.828], [10.146, 9.529, 19.11], [1.185, 0.319, 19.52], [2.513, 9.34, 19.473], [4.82, 9.506, 23.216], [8.331, 5.505, 21.632], [3.07, 0.301, 23.588], [8.317, 8.031, 21.83], [3.1, 2.583, 18.066], [6.672, 6.764, 19.98], [0.157, 3.653, 12.112], [6.566, 8.359, 23.644], [4.82, 2.784, 21.824], [6.572, 5.549, 23.587], [4.82, 4.256, 23.215], [1.49, 5.454, 19.424], [7.661, 9.659, 17.958], [10.073, 5.55, 23.591], [3.07, 5.551, 23.589], [3.071, 8.361, 23.642], [8.331, 0.253, 21.632], [1.322, 5.503, 21.632], [10.072, 0.299, 23.589], [10.137, 7.818, 18.032], [6.734, 4.204, 19.788], [8.32, 2.782, 21.829], [2.956, 1.442, 19.965], [5.055, 6.133, 17.855], [8.004, 4.122, 17.485], [1.32, 8.031, 21.831], [10.01, 8.537, 16.237], [9.233, 2.579, 13.616], [3.069, 6.921, 22.117], [6.568, 6.92, 22.118], [1.32, 9.506, 23.217], [3.783, 5.944, 13.626], [4.914, 3.472, 18.147], [4.158, 0.689, 17.881], [4.825, 0.257, 21.631], [10.072, 3.109, 23.639], [8.321, 9.505, 23.217], [6.568, 3.11, 23.64], [1.323, 2.782, 21.827], [1.323, 4.255, 23.216], [8.472, 0.284, 19.434], [3.072, 3.109, 23.641], [5.333, 8.986, 18.669], [4.754, 5.118, 19.538], [6.569, 1.672, 22.116], [10.1, 6.682, 19.982], [10.074, 1.437, 20.09], [8.324, 4.255, 23.216], [4.192, 10.218, 19.64], [6.678, 1.287, 19.836], [6.748, 2.697, 18.343], [10.072, 1.668, 22.115], [4.821, 5.506, 21.63], [10.05, 4.207, 19.265], [5.468, 2.092, 14.541], [5.134, 8.383, 13.842], [2.11, 1.603, 14.751], [8.467, 1.03, 12.915], [9.611, 6.901, 14.558], [1.194, 6.642, 17.784], [6.201, 8.194, 16.171], [5.817, 10.282, 17.037], [1.172, 1.51, 17.833], [8.887, 0.132, 15.884], [7.542, 9.567, 11.78], [9.922, 4.341, 15.895], [7.886, 2.977, 15.038], [2.437, 5.36, 15.701], [6.464, 10.358, 14.966], [6.168, 5.828, 13.141], [4.885, 10.362, 12.336]]}, "run_times": ["melt and quench of 2 cells with the learned potential PET-MAD, 64 runs (161 atoms): 1,983 to 5,101 s each on 4 vCPUs (AMD EPYC, Intel Xeon).", "r²SCAN relaxation, 127 runs (161 atoms): 94 to 748 s each on 16 vCPUs (AMD EPYC, Intel Xeon).", "HSE06 single point, 4 runs (161 atoms): 388 to 964 s each on 16 vCPUs (AMD EPYC, Intel Xeon)."]}